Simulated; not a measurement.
{"formula": "TiC", "space_group": "Fm-3m", "property": "phonon spectrum", "method": {"name": "harmonic phonons by finite displacements in r²SCAN", "program": "The DFT code for the forces and phonopy 4.13 for the interpolation, with our own scripts for the force constants and sums", "known_error": "In our tests on crystals that r²SCAN makes metals without moments, the entropy at 298 K was typically 2% from the measured one and at worst 13% too low (13 crystals), the highest optical frequency at Γ, without any longitudinal shift, typically 4% and at worst 14% (14), and the zone's boundary wasn't tested."}, "notes": ["The force constants are from frozen waves at 8 distinct wavevectors, on a superlattice that is at least 12 Å across.", "The electrons are smeared by 0.15 eV, which weakens any anomaly that comes from the Fermi surface.", "The sums over the modes are given whether or not the crystal survives to each temperature, and leave out anharmonicity, thermal expansion and the electrons' part.", "The k-points can move a metal's low modes far: in our tests a denser mesh raised one by half in one metal, and made a large imaginary one real in another.", "An instability that the Fermi surface causes between the calculated wavevectors could be missed, as could a weak one to a uniform strain.", "The Debye temperature is that of a Debye spectrum with the same mean frequency, and can lie far from the usual one, which rests on the sound waves.", "The dispersion's lines are in the reciprocal axes of the conventional cell, and run from Γ up to the wave that doubles the primitive cell. A point with * is interpolated, which is least sure for the lowest branches, and can make a real mode imaginary."], "structure": {"cell": {"a": 4.328}, "sites": [["Ti", "4a", 0, 0, 0], ["C", "4b", 0.5, 0.5, 0.5]], "relaxed_in": "r²SCAN", "starting_structure": "a measured one from the Crystallography Open Database"}, "values": {"has_imaginary_modes": false, "highest_frequency_cm-1": 743, "optical_frequencies_at_gamma_cm-1": [511, 511, 511], "frequencies_at_zone_boundary_cm-1": {"L": [255, 255, 463, 578, 578, 743], "X": [290, 290, 361, 520, 520, 608]}, "dispersion_cm-1": {"(ζ, 0, 0)": {"ζ = 0": [0, 0, 0, 511, 511, 511], "ζ = 1/4*": [125, 125, 183, 510, 510, 589], "ζ = 1/2": [213, 213, 299, 509, 509, 671], "ζ = 3/4*": [273, 273, 353, 515, 515, 647], "ζ = 1": [290, 290, 361, 520, 520, 608]}, "(ζ, ζ, 0)": {"ζ = 0": [0, 0, 0, 511, 511, 511], "ζ = 1/4*": [156, 171, 257, 518, 540, 630], "ζ = 1/2": [243, 282, 399, 559, 597, 705], "ζ = 3/4*": [284, 344, 370, 560, 600, 651], "ζ = 1": [290, 290, 361, 520, 520, 608]}, "(ζ, ζ, ζ)": {"ζ = 0": [0, 0, 0, 511, 511, 511], "ζ = 1/8*": [107, 107, 173, 517, 517, 569], "ζ = 1/4": [186, 186, 314, 539, 539, 673], "ζ = 3/8*": [236, 236, 418, 567, 567, 732], "ζ = 1/2": [255, 255, 463, 578, 578, 743]}}, "density_of_states": {"bin_width_cm-1": 40, "percent_of_modes": [0, 0, 0, 1, 2, 5, 12, 12, 6, 6, 4, 1, 3, 11, 18, 4, 6, 7, 2]}, "mean_frequency_cm-1": 450, "mean_frequency_by_element_cm-1": {"Ti": 309, "C": 591}, "debye_temperature_of_the_mean_frequency_K": 863, "widest_gap_cm-1": 46, "branch_groups": [{"branches": 3, "range_cm-1": [0, 463], "kinetic_energy_percent": {"Ti": 97}}, {"branches": 3, "range_cm-1": [509, 743], "kinetic_energy_percent": {"C": 97}}], "zero_point_energy_meV_per_atom": 83.7, "vibrational_free_energy_meV_per_atom": {"50 K": 84, "100 K": 83, "200 K": 79, "298 K": 70, "600 K": 8, "1000 K": -128}, "vibrational_entropy_J_per_K_mol_atoms": {"50 K": 0.1, "100 K": 1.3, "200 K": 6.5, "298 K": 12.3, "600 K": 26.3, "1000 K": 38.3}, "isochoric_heat_capacity_J_per_K_mol_atoms": {"50 K": 0.5, "100 K": 3.8, "200 K": 11.8, "298 K": 16.9, "600 K": 22.4, "1000 K": 24.0}, "isochoric_specific_heat_at_298_K_J_per_g_K": 0.566, "mean_on_site_force_constant_N_per_m": {"Ti": 290, "C": 252}, "rms_displacement_along_one_axis_at_298_K_Å": {"Ti": 0.049, "C": 0.056}, "rms_displacement_along_one_axis_at_0_K_Å": {"Ti": 0.035, "C": 0.05}}, "measured": ["The measured heat capacity is 16.95 J/(K·mol of atoms), at 300 K (quoted by Nath et al., arXiv:1603.06924, 2016).", "The measured standard entropy is 12.35 J/(K·mol of atoms), at 298 K (quoted by Ushakov et al., Materials, 2019).", "A measured heat capacity is at constant pressure, and so tends to lie above one at constant volume. It also includes any share of the spins and of the conduction electrons.", "A measured entropy includes any share of the spins and of the conduction electrons, and what expansion adds, which a value at a fixed volume leaves out.", "Measured: Debye temperature 940 K (from elastic constants, per gram-atom of alloy).", "Measured: heat capacity 8.04 cal/(mol K) (293 K).", "Measured: heat capacity 16.9 J/(K·mol of atoms) (NaCl type).", "Measured: standard entropy 24.229 J/(mol K) (298.15 K, low-temperature calorimetry).", "Measured: standard entropy 24.2 J/(mol K), or 12.1 J/(K·mol of atoms) (298 K).", "Measured: standard entropy 24.2 J/(mol K) (298.15 K)."], "ground_state": {"method": "r²SCAN", "program": "dft", "energy_above_hull_meV_per_atom": 0, "magnetic_order": "none"}, "notes_on_the_results": {"notes": ["The zone's boundary is listed only where a wave doubles the cell. The softest mode there has 100% of its kinetic energy on Ti, and moves the atoms mostly across the wavevector. Ti moves furthest."]}, "run_times": {"this_property": ["r²SCAN single point (2 atoms, 24×24×24 k-mesh): 2 s on 4 vCPUs (Intel Xeon).", "r²SCAN single point, 11 runs: from 14 s (4 atoms, 6,912 k-points) to 2.5 min (8 atoms, 3,456 k-points) on 16 vCPUs (Intel Xeon), summing to 11 min.", "phonopy, phonon spectrum and thermal properties from given force constants (2 atoms): 4 s on 4 vCPUs (AMD EPYC).", "phonopy, phonon density of states from given force constants (2 atoms): 3 s on 4 vCPUs (AMD EPYC).", "phonopy, phonon dispersion from given force constants (2 atoms): 3 s on 4 vCPUs (AMD EPYC).", "Together these used 2.9 vCPU-hours."]}}